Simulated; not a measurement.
{"formula": "Mg2AuGe", "space_group": "P4/mmm", "property": "Bader charges", "method": {"name": "r²SCAN, with Bader's analysis of the density", "program": "our DFT code", "known_error": "In our tests on over 100 crystals, our DFT code's and VASP's mean charges of an element differed by 0.01 e in the median, and by about 0.3 e at most, in perchlorates, where our DFT code's match a calculation with all the electrons."}, "notes": ["A Bader charge is not an oxidation state: in a salt it's usually smaller, and in an alloy it also counts how the atoms share the space.", "Our own script averages the atoms' charges, and gives any maximum of the density on a bond between two like atoms of a non-metal or metalloid to those atoms.", "Electrons between the atoms, as in an electride, count as an atom's unless the density has a maximum there.", "The values leave out spin–orbit coupling."], "values": {"mean_charges_e": {"Mg": 1.6, "Au": -1.8, "Ge": -1.41}, "mean_basin_volumes_Å3": {"Mg": 6.0, "Au": 30.6, "Ge": 30.3}}, "structure": {"cell": {"a": 3.234, "c": 6.989}, "sites": [["Mg", "2g", 0, 0, 0.2369], ["Au", "1c", 0.5, 0.5, 0], ["Ge", "1d", 0.5, 0.5, 0.5]], "relaxed_in": "r²SCAN", "starting_structure": "a calculated one from the Alexandria database"}, "ground_state": {"method": "r²SCAN", "program": "our DFT code", "energy_above_hull_meV_per_atom": 118, "magnetic_order": "none"}, "run_times": {"this_property": ["Our DFT code, r²SCAN single point with Bader charges (4 atoms, 2,800 k-points): 17 s on 4 vCPUs (AMD EPYC)."]}}